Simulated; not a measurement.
{"formula": "ScIrO4", "space_group": "P2_1/c", "property": "Mössbauer parameters", "of": {"nucleus": "193Ir"}, "method": {"name": "r²SCAN", "program": "dft", "known_error": "These runs use the DFT code's usual PAW data, as the ground state did."}, "notes": ["The hyperfine field rests on the calculated magnetic order, leaves out its orbital and dipolar parts, which can be as large, and isn't given as a value. It has hardly been tested at this nucleus, and may be several times off.", "Spin–orbit coupling is left out, which can move the gradients at and beside Ir. In our tests it moved some heavy elements' by next to nothing, and Bi's in Bi₂Se₃ by over half.", "The gradients are those of the magnetic state, whose order, uneven filling of the orbitals or slight distortion can give a site a gradient or an asymmetry that the structure's symmetry forbids.", "The gradient at Ir depends on how its open d shell is filled, which spin–orbit coupling, left out here, can change. In our tests on four salts of Fe with nearly degenerate d orbitals, the splittings were mostly 1.6 to 3 times too large.", "Where the asymmetry is near 1, the signs and Vzz's axis say little.", "The remaining notes are on the crystal's structure and ground state.", "The magnetic orders were compared without spin–orbit coupling, which is strong on Ir, and can change which is lowest.", "r²SCAN can choose the wrong magnetic order, or give one to a crystal that really has none."], "caution": "The crystal's structure or ground state is in some doubt; see the notes after the results.", "values": {"sites": {"Ir": {"isomer_shift_mm_per_s": -0.21, "quadrupole_splitting_mm_per_s": -3.02, "Vzz_1e21_V_per_m2": -17.3, "asymmetry": 0.92, "Vzz_axis": "at 63° to its shortest bond (to O)", "contact_hyperfine_field_T": null}}}, "structure": {"cell": {"a": 7.371, "b": 5.149, "c": 7.178, "beta": 100.23}, "sites": [["Sc", "4e", 0.1594, 0.241, 0.3578], ["Ir", "4e", 0.333, 0.7429, 0.1952], ["O", "4e", 0.0955, 0.5668, 0.1904], ["O", "4e", 0.2017, 0.0574, 0.1034], ["O", "4e", 0.3247, 0.5992, 0.9416], ["O", "4e", 0.4339, 0.0917, 0.8088]], "relaxed_in": "r²SCAN", "starting_structure": "a calculated one from the Alexandria database"}, "ground_state": {"method": "r²SCAN", "program": "dft", "energy_above_hull_meV_per_atom": 29, "magnetic_order": "antiferromagnetic"}, "notes_on_the_results": {"notes": ["The parameters are for atoms at rest. Velocities are for the γ ray of 73 keV. The splitting has the sign of eQVzz, for the ground level's tabulated quadrupole moment Q of +751 mb (Stone, IAEA, INDC(NDS)-0833, 2021).", "At Ir the calculation gives a contact hyperfine field of size 46.6 T.", "By Löwdin's projections in the DFT code, Ir's d orbitals hold 6.77 electrons, and dxy + dx²−y² − (dxz + dyz)/2 − dz² is −0.21, with z along the axis of Vzz. These counts move charge from anions to cations, so they compare only between sites with like neighbours, and to about 0.03 electron. A positive imbalance makes Vzz more positive, but uneven p orbitals, which aren't counted, often outweigh it.", "The isomer shift is against Ir metal, from the density at the nucleus by a straight line that is fitted to the measured shifts of 7 sites. So few sites make the known error itself unsure, and five of them are complex ions, which we calculated in salts of our own choice.", "The remaining notes are on the crystal's structure and ground state.", "Without a U, the gap in r²SCAN of a compound with moments on an open d shell can be several times too narrow.", "By the formula's charges, its Ir has four 5d electrons, and in an octahedron spin–orbit coupling usually leaves such an ion with no moment (J = 0). So the real crystal may well have no moments on Ir, and no order of them. In our tests K₂OsBr₆ and Ba₂YIrO₆ kept their moments even with the coupling, though both are really non-magnetic (Warzanowski et al., doi:10.1103/PhysRevB.108.125120, 2023; and Hammerath et al., arXiv:1707.06027, 2017).", "We don't give the band gap with spin–orbit coupling, which is in doubt."]}, "run_times": {"this_property": ["r²SCAN single point with electric field gradients (24 atoms, 144 k-points, spin-polarised): 6.8 min on 4 vCPUs (Intel Xeon).", "r²SCAN single point (24 atoms, 144 k-points, spin-polarised): 72 s on 16 vCPUs (AMD EPYC).", "Together these used 46 vCPU-minutes."]}}